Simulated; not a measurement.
{"formula": "Rb2PdF6", "space_group": "P6_3mc", "property": "effective masses", "method": {"name": "r²SCAN without spin–orbit coupling or phonons, as the bare bands' conductivity masses, averaged over each edge's carriers at 300 K", "program": "The DFT code and BoltzTraP2 26.3.1"}, "notes": ["A carrier's mass is the harmonic mean over directions.", "The distance to the next band is the least at one k-point, among the states within 0.1 eV of the edge.", "Values are capped at 50 mₑ. A heavier mass is only rough, and the interpolation's noise can make it far too light.", "The remaining notes are on the crystal's structure and ground state.", "In our tests on compounds of Rh, Ir, Pd, Pt or Au with oxygen or a halogen, the gap in r²SCAN was typically 30 to 50% narrower than HSE06's, which may itself be too wide."], "caution": "Some of these results are doubtful; see the notes after them.", "values": {"electron_mass_mₑ": 9.0, "electron_masses_by_direction_mₑ": {"in the ab plane": 6.0, "along c": "over 50"}, "electron_density_of_states_mass_mₑ": 23, "effective_density_of_conduction_states_at_300_K_per_cm3": 2.7e+21, "conduction_bottom_at": "L", "distance_to_the_next_conduction_band_eV": 0.0, "hole_mass_mₑ": 28, "hole_masses_by_direction_mₑ": {"in the ab plane": 23, "along c": "over 50"}, "hole_density_of_states_mass_mₑ": 38, "effective_density_of_valence_states_at_300_K_per_cm3": 6e+21, "valence_top_at": "M", "distance_to_the_next_valence_band_eV": 0.0}, "structure": {"cell": {"a": 5.972, "c": 9.681}, "sites": [["Rb", "2a", 0, 0, 0], ["Rb", "2b", "1/3", "2/3", 0.2291], ["Pd", "2b", "1/3", "2/3", 0.8476], ["F", "6c", 0.178, 0.822, 0.7385], ["F", "6c", 0.484, 0.516, 0.9626]], "relaxed_in": "r²SCAN", "starting_structure": "a calculated one from the Materials Cloud three-dimensional crystals database, as copied in the data set Massive Atomic Diversity"}, "ground_state": {"method": "r²SCAN", "program": "dft", "energy_above_hull_meV_per_atom": 0, "magnetic_order": "none"}, "notes_on_the_results": {"notes": ["The conduction band comes within 0.02 eV of its bottom at M too.", "Electrons, whose edge lies at L: 6.05 mₑ in the ab plane and 250 along c, with a harmonic mean of 8.97. Their band comes within 0.02 eV of that edge at M, where the gap counts as direct. Their density-of-states mass, with all bands and valleys, is 22.5 mₑ. Two bands meet at the edge.", "Holes, whose edge lies at M: 22.9 mₑ in the ab plane and 52 along c, with a harmonic mean of 28.2. Their density-of-states mass, with all bands and valleys, is 38.4 mₑ. At the edge's own wavevector, the next band lies 0.01 eV lower. Among the states within 0.1 eV of the edge, that vertical distance falls to zero."], "on_the_method": {"known_error": "We have no test on bands as narrow as its electrons' and holes', whose masses depend strongly on the functional, and whose real carriers often hop as small polarons."}}, "run_times": {"this_property": ["r²SCAN single point with band energies (18 atoms, 48 k-points, bands at 24 k-points): 22 s on 4 vCPUs (AMD EPYC).", "r²SCAN single point with band energies, 3 runs (18 atoms, 48 k-points): from 21 s (bands at 85 k-points) to 37 s (bands at 320 k-points) on 16 vCPUs (AMD EPYC), summing to 87 s.", "BoltzTraP2, band interpolation and Boltzmann transport (18 atoms, 10 bands, 85 irreducible k-points): 8 s on 4 vCPUs (AMD EPYC).", "Together these used 25 vCPU-minutes."]}}